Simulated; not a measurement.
{"formula": "PtAgAuZn", "space_group": "P4mm", "property": "orbital make-up of the electronic states", "method": {"name": "r²SCAN, with Löwdin's projections of the states", "program": "our DFT code", "known_error": "In our tests on 61 crystals, our DFT code and VASP agreed within 0.05 eV on a centre and 1 point on a share nine times in ten, but another choice of orbitals often changes a share by 10 to 60% of itself, and typically moves a centre by 0.1 eV, or by 0.3 for an early metal's d and 0.7 for a metal's p."}, "notes": ["Our DFT code projects the states on free atoms' orbitals, made orthogonal by Löwdin's method, and our own script averages over energy, so counts and shares are approximate.", "A shell's centre is the mean energy of the middle 80% of its filled states, over all its element's atoms, and its marks are the means around their 10% and 90% points. Its count includes its share of the bonds, so a formally empty shell has one too.", "In our tests against measurement (in arXiv:1505.05245 and arXiv:2007.11150), r²SCAN put the d states of Zn and Cd 1.6 to 3.2 eV too high.", "Energies are from the Fermi level, and states are counted down to −12 eV, or −17 for Zn 3d. A shell may have gaps between its marks, so its centre is a mean and needn't be a level. Weight in a distant band can pull a mark far out, and the centre too.", "Densities of states are of both spins, and are converged to about 5%, except beside narrow peaks and in dips. Those at the Fermi level are averaged over about 0.1 eV, so beside a steep edge they take in its tail.", "These states are calculated without spin–orbit coupling, which would split Au 5d and Pt 5d."], "caution": "Some of these results are doubtful; see the notes after them.", "values": {"filled_shells": {"Pt 5d": {"electrons_per_atom": 9.3, "centre_eV": -3.0, "lower_mark_eV": -5.6, "upper_mark_eV": -1.3}, "Ag 4d": {"electrons_per_atom": 9.9, "centre_eV": -4.51, "lower_mark_eV": -6.0, "upper_mark_eV": -2.8}, "Au 5d": {"electrons_per_atom": 9.8, "centre_eV": -4.82, "lower_mark_eV": -6.7, "upper_mark_eV": -3.1}, "Zn 3d": {"electrons_per_atom": 10.0, "centre_eV": -7.57, "lower_mark_eV": -8.0, "upper_mark_eV": -6.3}}, "states_at_the_fermi_level_per_eV_per_atom": 0.25, "mean_states_per_eV_per_atom_in_ranges_from_the_fermi_level": {"−1.5 to 0 eV": 0.41, "−0.3 to 0 eV": 0.27, "0 to 0.3 eV": 0.26, "0 to 1.5 eV": 0.26}, "shares_at_the_fermi_level_percent": {"Pt 5d": 26, "Au 5d": 6, "Ag 4d": 5, "Zn 3d": 1, "the rest": 62}, "states_at_the_fermi_level_per_eV_per_atom_of_its_element": {"Pt 5d": 0.27, "Ag 4d": 0.05, "Au 5d": 0.06, "Zn 3d": 0.008}}, "structure": {"cell": {"a": 2.885, "c": 7.598}, "sites": [["Pt", "1a", 0, 0, 0], ["Ag", "1b", 0.5, 0.5, 0.2671], ["Au", "1a", 0, 0, 0.545], ["Zn", "1b", 0.5, 0.5, 0.789]], "relaxed_in": "r²SCAN", "starting_structure": "a calculated one from the Alexandria database"}, "ground_state": {"method": "r²SCAN", "program": "our DFT code", "energy_above_hull_meV_per_atom": 81, "magnetic_order": "none"}, "notes_on_the_results": {"notes": ["Within 1.5 eV of the Fermi level the density of states, per eV and atom and averaged over about 0.1 eV, is highest (1.08) at the lower end of that range. Within 1.5 eV of the Fermi level it is lowest (0.24) at +0.40 eV.", "The rest of the states lies in shells that aren't named, such as most elements' outer s, or in no orbital, as between the atoms. At the Fermi level it is so large that the named shells are a poor description. Most metals' empty p shells aren't projected on, so their neighbours' counts and shares take in part of that weight."]}, "run_times": {"this_property": ["Our DFT code, r²SCAN single point with density of states (4 atoms, 720 k-points, 4,761-point k-mesh for the density of states): 44 s on 4 vCPUs (Intel Xeon)."]}}